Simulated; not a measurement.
{"step": "RuCl2(CO)3* + B* → RuCl(CO)3* + BCl*", "face": "Ru(0001)", "about": "Part of a network of reactions for the thermal atomic layer deposition of Ru on itself. The slab was cut from the crystal at rev-vdW-DF2's lattice (a = 2.711, c = 4.276 Å), and is 6.4 Å thick, with its lowest 50% of atoms held. In rev-vdW-DF2's tests of this slab with Cl, CO and an adatom, a finer k-mesh than the energies' moved an energy of adsorption by up to 0.01 eV (0.5%), a wider cell (where the site was the same) by 0.01 eV (0.6%), and more held layers by 0.07 eV (3.3%), where the percentages are of those energies' mean size.", "method": "Plane-wave PAW DFT in our DFT code. rev-vdW-DF2 made the structures and vibrations, from starts that learned potentials proposed, and r²SCAN+rVV10, optB88-vdW and RPBE are single points on those structures. optB88-vdW is close kin to rev-vdW-DF2, so their agreement shows little, and RPBE has no dispersion, so it binds large fragments too weakly. A star marks what is adsorbed. Each fragment is alone in its cell on a clean face, where a film that grows is crowded and rough. Energies are electronic, with no zero-point energy unless they say so. The slab is Ru100, with its lowest 50 atoms held, in a cell of 1.59 nm² by 25 Å, with a dipole correction. Its k-mesh is 2×2 shifted for structures and 3×3 shifted for energies, which are extrapolated from a Gaussian smearing of 0.2 eV. Each energy had a search for lower electronic states. rev-vdW-DF2's also tested for a magnet, and the other methods have spin only where it found one. Wavenumbers are with the slab held still, so by the reduced mass the stretch of a bond to one of its atoms is too low, by up to about half where that atom is much the lighter. Reactants and products are each at their lowest found, and apart, from runs that aren't among those timed here. For a metal complex that any cycle doses, a whole silane, H2, O2, O3 and N2O, that is only among the forms in which it lands from the gas. Atoms count as bonded within 1.22 times the sum of their covalent radii plus 0.1 Å, and hollows of different stacking aren't told apart.", "search": "The learned potential PET-MAD began 18 scans and 40 guesses with the bonds half made, and refined the lowest, which it also tried at 24 other places. Another learned potential climbed from 32 copies of the lowest tops. DFT tried 3 of the lowest paths, and a lower one may exist. Moves between sites and conformers are taken to be faster than the step. One calculator jumped between all these structures, which is the likely cause of any warning on its trajectory's energy.", "known_errors": ["Against 15 barriers of small molecules on Ru, Rh, Ir and NiAl, derived from measurements (three are those of functionals that match molecular beams, one of them RPBE), the mean absolute error was 0.41 eV (46% of the mean size) in rev-vdW-DF2, 0.50 (55%) in r²SCAN+rVV10, 0.35 (39%) in optB88-vdW and 0.16 (18%) in RPBE. On average rev-vdW-DF2 put the 7 from the gas 0.56 eV (77%) too low, the 5 splittings on the surface 0.29 eV (31%) too low and the 3 recombinations 0.28 eV (22%) too high. In rev-vdW-DF2, 29 differences between them of over 0.2 eV (0.87 on average) were 58% off, and 86% had the right sign. So rev-vdW-DF2 missed our pass mark (0.2 eV and 25%, with differences under 50% off and 85% right in sign). RPBE met it. Trends between faces are barely tested. No measured case had a halogen, a precursor or a large ligand, or was on Mo or a silicide.", "In all 26 whole reactions that were checked against tabulated enthalpies (of metal halides, carbonyls and RuO₄), all four methods put the way from the gaseous precursor to the film too far uphill, by a mean 1.6 to 1.9 eV a molecule (47% to 57% of the mean size). Their spread doesn't show this error, and how it's shared among the steps is unknown.", "A random 162 steps were searched again on PET-MAD alone, about three times as hard and from another seed. In rev-vdW-DF2 its top was over 0.1 eV lower (about 14% of a typical barrier) in 24, and that much higher in 11. Only 10 of the lower ones were converged saddles that lead to the products, and those were at most 0.5 eV lower.", "As a test of the program alone, VASP made r²SCAN+rVV10 single points on the same structures for 1099 steps of smaller fragments without spin. Its barriers differed from our DFT code's by a mean 0.004 eV (0.6% of their mean size), and by at most 0.03."], "outcome": "The top is a saddle that was converged on DFT's forces, with a negative curvature along its mode. DFT relaxations from its two sides gave the structures before and after it. Those could stop at 0.05 eV/Å, so either may be a shelf and no true minimum.", "top_above_the_reactants_eV": {"rev-vdW-DF2": 0.67, "r²SCAN+rVV10": 0.68, "optB88-vdW": 0.74, "RPBE": 0.81, "range": "0.14 eV, 19% of their mean size (0.07 eV without RPBE)"}, "reaction_energy_eV": {"rev-vdW-DF2": -0.54, "r²SCAN+rVV10": -0.49, "optB88-vdW": -0.51, "RPBE": -0.63, "range": "0.14 eV, 26% of their mean size (0.05 eV without RPBE)", "signs": "agree"}, "rates": {"about": "By transition-state theory, at kT/h over the highest in free energy of the top and the two sides, with no tunnelling, diffusion or count of equivalent paths. Where two fragments meet, a constant is per site, and is to be multiplied by both coverages. The adsorbate's atoms vibrate harmonically on a rigid slab, with imaginary modes and those under 50 cm⁻¹ raised to that, which understates the entropy of what is loosely bound.", "°C": [200, 300, 400], "forward": {"rev-vdW-DF2_zero_point_change_to_the_top_eV": -0.01, "rev-vdW-DF2_prefactor_over_the_top_at_300_°C_per_s": "6.1e+11", "log10_rate_constant_per_s": {"rev-vdW-DF2": [4.7, 6.0, 6.8], "r²SCAN+rVV10": [4.6, 5.9, 6.8], "optB88-vdW": [4.1, 5.4, 6.4], "RPBE": [3.3, 4.8, 5.8], "range": [1.4, 1.2, 1.0], "range_without_RPBE": [0.6, 0.6, 0.4]}}, "backward": {"rev-vdW-DF2_zero_point_change_to_the_top_eV": 0.0, "rev-vdW-DF2_prefactor_over_the_top_at_300_°C_per_s": "4.2e+12", "log10_rate_constant_per_s": {"rev-vdW-DF2": [-0.3, 1.9, 3.5], "r²SCAN+rVV10": [0.1, 2.3, 3.8], "optB88-vdW": [-0.7, 1.6, 3.3], "RPBE": [-2.7, 0.0, 1.9], "range": [2.8, 2.3, 1.9], "range_without_RPBE": [0.8, 0.7, 0.5]}}}, "in_rev-vdW-DF2": {"apart": {"RuCl2(CO)3*": "Ru to 3 Ru; C to 1 Ru (×2); Cl to 2 Ru (×2)", "B*": "B to 3 Ru", "RuCl(CO)3*": "Ru to 3 Ru; C to 1 Ru (×2); C to 3 Ru; Cl to 1 Ru", "BCl*": "B to 3 Ru"}, "along_the_path": {"before": {"eV_against_the_top_on_the_structures_mesh": -0.04, "parting_Ru1–Cl8_Å": 2.46, "forming_Cl8–B10_Å": 2.7, "bonded": "Ru to 3 Ru; C to 2 Ru; O to 1 Ru; C to 1 Ru; Cl to 1 Ru; Cl to 3 Ru; B to 3 Ru"}, "top": {"eV_against_the_top_on_the_structures_mesh": 0.0, "parting_Ru1–Cl8_Å": 2.56, "forming_Cl8–B10_Å": 2.28, "bonded": "Ru to 3 Ru; C to 2 Ru; O to 1 Ru; C to 1 Ru; Cl to 1 Ru; Cl to 3 Ru; B to 3 Ru"}, "after": {"eV_against_the_top_on_the_structures_mesh": -0.41, "parting_Ru1–Cl8_Å": 4.15, "forming_Cl8–B10_Å": 1.75, "bonded": "Ru to 3 Ru; C to 2 Ru; O to 1 Ru; C to 1 Ru; Cl to 3 Ru; B to 3 Ru"}}, "at_the_top": {"bonds_to_the_slab_Å": {"Ru1–Ru(s)": [2.73, 2.74, 2.77], "C4–Ru(s)": [2.05, 2.46], "O5–Ru(s)": [2.26], "C6–Ru(s)": [2.02], "Cl8–Ru(s)": [2.52], "Cl9–Ru(s)": [2.47, 2.54, 2.65], "B10–Ru(s)": [2.01, 2.02, 2.08]}, "own_bonds_Å": {"Ru1–C2": 1.92, "C2–O3": 1.15, "Ru1–C4": 1.93, "C4–O5": 1.24, "Ru1–C6": 2.1, "C6–O7": 1.19, "Ru1–Cl8": 2.56, "Ru1–Cl9": 2.82, "Cl8–B10": 2.28}, "bader_charge_e": -1.13, "bader_charges_e": {"Ru1": 0.63, "C2": 0.95, "O3": -1.09, "C4": 0.56, "O5": -1.09, "C6": 0.73, "O7": -1.1, "Cl8": -0.42, "Cl9": -0.44, "B10": 0.14}, "work_function_eV": {"clean": 5.29, "with_it": 5.53}, "d_band_centre_of_the_bonded_atoms_when_clean_eV": -1.46, "largest_move_of_a_slab_atom_Å": 0.17, "wavenumbers_cm-1": "88i 47 53 64 82 100 103 128 135 140 160 189 205 210 267 308 348 382 383 398 424 438 451 476 489 512 585 1475 1736 2005", "structure_Å": "Ru1 0.00 0.00 2.29; C2 0.40 0.00 4.16; O3 0.72 -0.04 5.27; C4 1.19 -1.44 1.82; O5 2.26 -1.92 2.19; C6 1.59 1.36 2.10; O7 2.20 2.08 2.82; Cl8 -2.21 -1.27 2.57; Cl9 -1.30 2.49 2.01; B10 -3.98 -0.73 1.24; Ru(s) 0.18 -1.59 0.03; Ru(s) -1.22 0.80 -0.03; Ru(s) 1.49 0.83 0.16; Ru(s) 2.87 -1.60 0.03; Ru(s) -2.49 -1.62 0.09; Ru(s) -2.60 3.14 0.01; Ru(s) 0.10 3.17 0.00; Ru(s) -5.37 -1.62 0.07; Ru(s) -3.97 0.88 0.04"}}, "notes": ["Whatever has over nine atoms other than H is in a wider cell than the rest. Each energy is taken against its own cell's clean slab."], "notes_on_the_results": {"doubts": ["RuCl(CO)3* has a ligand that touches its Ru only by another atom than the usual C, which is 2.65 Å away."]}, "run_times": ["a search for a fragment's poses with the learned potential PET-MAD (109 atoms): 1,861 s on 16 vCPUs (AMD EPYC).", "a search for a step's saddles with the learned potential PET-MAD (110 atoms): 2,234 s on 16 vCPUs (AMD EPYC).", "rev-vdW-DF2 search for a saddle and its ends in our DFT code, with the learned potential PET-MAD choosing the steps, 5 runs (110 atoms): 923 to 4,076 s each on 16 vCPUs (AMD EPYC, Intel Xeon).", "rev-vdW-DF2 relaxation of a slab in our DFT code (100 atoms): 82 s on 16 vCPUs (AMD EPYC).", "rev-vdW-DF2 single point on a slab in our DFT code, with a search for lower electronic states, 3 runs (100 to 110 atoms): 47 to 882 s each on 16 vCPUs (AMD EPYC).", "r²SCAN+rVV10 single point on a slab in our DFT code, with a search for lower electronic states, 2 runs (100 to 110 atoms): 266 to 576 s each on 16 vCPUs (AMD EPYC, Intel Xeon).", "optB88-vdW single point on a slab in our DFT code, with a search for lower electronic states, 2 runs (100 to 110 atoms): 78 to 184 s each on 16 vCPUs (AMD EPYC).", "RPBE single point on a slab in our DFT code, with a search for lower electronic states, 2 runs (100 to 110 atoms): 54 to 349 s each on 16 vCPUs (AMD EPYC, Intel Xeon).", "searches for saddles and their ends with a learned potential, and not DFT (110 atoms): 22 s on one shared H100.", "rev-vdW-DF2 force constants of an adsorbate by finite differences in our DFT code, 2 runs (110 atoms): 1,078 to 1,323 s each on 16 vCPUs (AMD EPYC, Intel Xeon)."]}